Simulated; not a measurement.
{"formula": "Co2MnSi", "space_group": "Fm-3m", "property": "core-level shift in X-ray photoemission", "of": {"line": "Co 2p", "reference": "CoTe₂, in space group 164"}, "method": {"name": "r²SCAN without spin–orbit coupling, with a core electron lifted to the Fermi level on one atom in a supercell of 32 atoms, and the valence electrons relaxed (ΔSCF). Our own script subtracts the reference crystal's result", "program": "VASP 6.6.1", "known_error": "Our only tests on magnets were ten lines of Fe, Co, Ni, NiO, Co₃Sn₂S₂, CuBi₂O₄ and VN (to which r²SCAN gives moments), of which divalent Cu's lay 1.5 eV below the measured one, and the others from 0.7 below to 0.4 above, while in ionic oxides without moments most lines were about 1 eV too high."}, "notes": ["A positive shift is a higher binding energy than the reference's. The initial-state part is from the level's depth in the ground state, and the screening part is positive where the hole is screened less well than in the reference. Satellites, vibrations and surfaces are left out.", "The level's depth is from the crystal's own cell, and the screening part from two runs of the supercell with the same settings, with the hole and without. There the hole's atom is a species of its own, and the others may have softer PAW files.", "The reference was calculated at its structure as relaxed in r²SCAN+rVV10.", "The remaining notes are on the crystal's structure and ground state.", "r²SCAN can give a metal moments that are too large, or that the real one lacks, and can choose the wrong order."], "caution": "Some of these results are doubtful; see the notes after them.", "structure": {"cell": {"a": 5.584}, "sites": [["Co", "8c", 0.25, 0.25, 0.25], ["Mn", "4a", 0, 0, 0], ["Si", "4b", 0.5, 0.5, 0.5]], "relaxed_in": "r²SCAN", "starting_structure": "a calculated one from the Materials Project"}, "values": {"binding_energy_from_the_fermi_level_eV": 778.41, "binding_energy_shift_eV": 0.35, "initial_state_part_eV": 0.32, "screening_part_eV": 0.03, "counted_from": "the Fermi level", "reference_counted_from": "the Fermi level"}, "ground_state": {"method": "r²SCAN", "program": "our DFT code", "energy_above_hull_meV_per_atom": 0, "magnetic_order": "ferromagnetic"}, "notes_on_the_results": {"notes": ["The spins were started in the crystal's ferromagnetic order. The reference, CoTe₂, is calculated with no moments allowed, so any shift includes what the moments themselves do. The calculated moment on Co, if it is real, would split the line into a multiplet. That is left out, since the level is averaged over both spins, so a spectrum's tallest peak may lie elsewhere. The hole changes its atom's valence moment from 1.1 to 0.6 μB. A real line then has satellites, and this is the energy of its best screened part."]}, "run_times": {"this_property": ["VASP, r²SCAN ground state with its core levels, 2 runs: 1.8 min (4 atoms, 17×17×17 k-mesh, spin-polarised) and 1.9 min (3 atoms, 3,600 k-points) on 16 vCPUs (AMD EPYC).", "VASP, r²SCAN ΔSCF core-level binding energy from a ground state and a core-hole run, 2 runs: 10 min (32 atoms, 4×4×4 k-mesh, spin-polarised) and 18 min (54 atoms, 25 k-points) on 16 vCPUs (AMD EPYC).", "Together these used 8.5 vCPU-hours.", "Its runs, timed or not, include those on its reference."]}}